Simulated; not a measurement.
{"formula": "TiAu", "space_group": "P4/mmm", "property": "phonon-limited electrical resistivity", "method": {"name": "An attempt at harmonic phonons and their coupling to each spin's electrons by linear response in PBEsol, without spin–orbit coupling", "program": "dft", "known_error": "It leaves out magnons and disorder of the spins, and in our tests it gave 0.24 to 0.79 times the measured resistivities of seven magnets that are ordered at 300 K, and Fe's current a polarisation of 21%, against 77% measured in a film (arXiv:2412.20531)."}, "notes": ["It's in PBEsol since we don't run r²SCAN's linear response on magnets.", "The remaining notes are on the crystal's structure and ground state.", "r²SCAN can give a metal moments that are too large, or that the real one lacks, and can choose the wrong order."], "caution": "The crystal's structure or ground state is in some doubt; see the notes after the results.", "values": {"resistivity_300K_microohm_cm": null}, "structure": {"cell": {"a": 2.93, "c": 3.938}, "sites": [["Ti", "1a", 0, 0, 0], ["Au", "1d", 0.5, 0.5, 0.5]], "relaxed_in": "r²SCAN", "starting_structure": "a calculated one from the Materials Project"}, "ground_state": {"method": "r²SCAN", "program": "dft", "energy_above_hull_meV_per_atom": 47, "magnetic_order": "antiferromagnetic"}, "notes_on_the_results": {"notes": ["No value is given. PBEsol loses its moments, so the response would be of another state than the ground state's. Either state may be the real one.", "The remaining notes are on the crystal's structure and ground state.", "The crystal's relaxation began in space group Pm-3m with 2 atoms in the primitive cell, and didn't keep that symmetry.", "The crystal lies 47 meV per atom above another structure of this formula, one from the Materials Project in space group Pmma.", "Against the structure on which the magnetic orders were first compared, the lowest one's relaxation strains the crystal by up to 19.0%."]}, "run_times": {"this_property": ["PBEsol single point (4 atoms, 128 k-points, spin-polarised): 6 s on 4 vCPUs (Intel Xeon).", "PBEsol relaxation, 2 runs (4 atoms): 29 s (588 k-points, spin-polarised, 7 steps) and 40 s (3,072 k-points, 6 steps) on 4 vCPUs (Intel Xeon).", "PBEsol relaxation (4 atoms, 3,072 k-points, spin-polarised, 2 steps): 11 s on 16 vCPUs (Intel Xeon).", "Together these used 7.9 vCPU-minutes."]}}